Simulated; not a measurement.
{"formula": "CaAu2Zn6", "space_group": "P4/mmm", "property": "Mössbauer parameters", "of": {"nucleus": "197Au"}, "method": {"name": "r²SCAN", "program": "dft", "known_error": "Those of linear gold(I) were 11 to 38% too small, and those of square-planar gold(III) up to 1.9 mm/s off, most of all where the measured one is near zero."}, "notes": ["Spin–orbit coupling is left out, which can move the gradients at and beside Au. In our tests it moved some heavy elements' by next to nothing, and Bi's in Bi₂Se₃ by over half.", "The line was fitted to shifts from −1.47 to +2.45 mm/s, so one outside that range may be further off."], "structure": {"cell": {"a": 4.017, "c": 9.639}, "sites": [["Ca", "1a", 0, 0, 0], ["Au", "2h", 0.5, 0.5, 0.1416], ["Zn", "1b", 0, 0, 0.5], ["Zn", "1d", 0.5, 0.5, 0.5], ["Zn", "4i", 0, 0.5, 0.3158]], "relaxed_in": "r²SCAN", "starting_structure": "a calculated one from the Alexandria database"}, "values": {"sites": {"Au": {"isomer_shift_mm_per_s": null, "quadrupole_splitting_mm_per_s": -1.88, "Vzz_1e21_V_per_m2": -17.8, "asymmetry": 0, "Vzz_axis": "along c (towards a neighbouring Au)"}}}, "ground_state": {"method": "r²SCAN", "program": "dft", "energy_above_hull_meV_per_atom": 62, "magnetic_order": "none"}, "notes_on_the_results": {"notes": ["The parameters are for atoms at rest. Velocities are for the γ ray of 77.3 keV. The splitting has the sign of eQVzz, for the ground level's tabulated quadrupole moment Q of +547 mb (Stone, IAEA, INDC(NDS)-0833, 2021).", "At Au the isomer shift comes out as +4.61 mm/s.", "By Löwdin's projections in the DFT code, Au's d orbitals hold 9.74 electrons, and dxy + dx²−y² − (dxz + dyz)/2 − dz² is +0.02, with z along the axis of Vzz. These counts move charge from anions to cations, so they compare only between sites with like neighbours, and to about 0.03 electron. A positive imbalance makes Vzz more positive, but uneven p orbitals, which aren't counted, often outweigh it.", "The isomer shift is against a source in Pt, from the density at the nucleus by a straight line that is fitted to the measured shifts of 12 sites. It misses those by nearly a fifth of their range, so the shift isn't given as a value."]}, "run_times": {"this_property": ["r²SCAN single point with electric field gradients (9 atoms, 2,400 k-points): 29 s on 4 vCPUs (Intel Xeon).", "r²SCAN single point with electric field gradients on a coarser k-mesh as a check (9 atoms, 1,210 k-points): 32 s on 4 vCPUs (Intel Xeon).", "r²SCAN single point (9 atoms, 576 k-points): 27 s on 4 vCPUs (AMD EPYC).", "Together these used 5.9 vCPU-minutes."]}}